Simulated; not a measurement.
{"formula": "Sr2TmRuO6", "space_group": "P2_1/c", "property": "band gap and magnetic moments under pressure", "method": {"name": "r²SCAN, from cells of slightly less and more volume with the shape and atoms relaxed, at 0 K", "program": "our DFT code", "known_error": "In our tests of r²SCAN on nine mostly stiff crystals without moments, the gap's dE/d ln V was on average 1.0 eV from the measured one and its dE/dP 7 meV per GPa, though a soft crystal's error per GPa can be many times that, and those tests say nothing of a magnet's slopes; none of those tests used our PAW files with 4f in the core."}, "notes": ["With 4f held in the core, the band edges are those of the other electrons, and the real crystal may have a 4f level between them.", "The remaining notes are on the crystal's structure and ground state.", "Tm is calculated as trivalent, with its 4f electrons held in the core, so their moment and levels are left out. Its PAW file is pslibrary's, regenerated with an added f projector that was set by agreement with VASP.", "Tm's empty 4f level may really lie below the conduction band, and narrow the gap.", "r²SCAN can choose the wrong magnetic order, or give one to a crystal that really has none."], "caution": "Some of these results are doubtful; see the notes after them.", "structure": {"cell": {"a": 5.738, "b": 5.754, "c": 9.916, "beta": 125.09}, "sites": [["Sr", "4e", 0.2568, 0.0283, 0.7508], ["Tm", "2a", 0, 0, 0], ["Ru", "2d", 0.5, 0, 0.5], ["O", "4e", 0.1979, 0.0135, 0.2642], ["O", "4e", 0.2677, 0.7055, 0.0346], ["O", "4e", 0.3321, 0.2313, 0.0355]], "relaxed_in": "r²SCAN", "starting_structure": "a calculated one from the Materials Project"}, "values": {"gap_slope_with_pressure_meV_per_GPa": -5.1, "gap_slope_with_log_volume_eV": 0.79, "least_direct_gap_slope_with_log_volume_eV": 0.68, "log_moment_slope_with_log_volume": 0.11, "hydrostatic_bulk_modulus_GPa": 157}, "ground_state": {"method": "r²SCAN", "program": "our DFT code", "energy_above_hull_meV_per_atom": 0, "band_gap_eV": 1.05, "magnetic_order_without_4f_moments": "antiferromagnetic"}, "notes_on_the_results": {"notes": ["With 2% less and more volume (steps of 0.02 in ln V), and the shape and atoms relaxed, in the same magnetic order, the pressure changes by +3.28 and −3.00 GPa, which is a bulk modulus of 157 GPa. Each 1% of volume changes a by 0.30%, b by 0.36% and c by 0.33%, and the angles too.", "The r²SCAN gap changes by −16 meV when squeezed and by +15 meV when stretched, so dE/d ln V is 0.79 eV and dE/dP is −5.1 meV per GPa.", "The least direct gap changes by −14 meV when squeezed and by +13 meV when stretched, so its dE/d ln V is 0.68 eV and its dE/dP is −4.3 meV per GPa.", "The integral of the spin density's size, which is 0.30 μB per atom, changes by −0.23% when squeezed and by +0.22% when stretched, so d ln m/d ln V is 0.11.", "A slope of under 1 eV in the volume is within the method's error, so even its sign is unsure.", "The remaining notes are on the crystal's structure and ground state.", "Without a U, the gap in r²SCAN of a compound with moments on an open d shell can be several times too narrow.", "The ground state leaves out spin–orbit coupling, which is strong on Ru, and can change or remove the moments, and with them the order and any gap."]}, "run_times": {"this_property": ["Our DFT code, r²SCAN relaxation in a fixed cell, 7 runs (20 atoms, 150 k-points, spin-polarised): from 39 s (2 steps) to 74 s (4 steps) on 16 vCPUs (AMD EPYC), summing to 6.4 min.", "Our DFT code, r²SCAN single point with band energies, 3 runs (20 atoms, 150 k-points, bands at 83 k-points, spin-polarised): 41 to 65 s each on 16 vCPUs (AMD EPYC), summing to 2.5 min.", "Together these used 2.4 vCPU-hours."]}}